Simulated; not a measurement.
{"formula": "Na2OsCl6", "space_group": "R-3", "property": "relaxed structure and formation energy", "method": {"name": "r²SCAN+rVV10", "program": "our DFT code", "known_error": "On layered crystals in our tests, it missed measured formation enthalpies by 0.08 eV per atom and volumes by 1.9% on average. Its competing phases and elements may have used any of our builds. Put on one zero, their energies agreed within 0.13 meV per atom in nine of ten, but about one magnetic run in fifty ended in another state."}, "notes": ["The values with spin–orbit coupling rest on a further run, with no atom moved and the spins started along c. All the others leave it out. In our tests on six compounds, our DFT code and VASP differed by 0.01 eV per atom on average in the coupling's effect on the formation energy.", "The hull is built from a list of measured and predicted phases of these elements, in the same method. Most of those were relaxed by a learned potential and then loosely by DFT, which in a few left the potential's cell as it was.", "In our tests the cohesive energies of 22 transition metals missed by 0.4 eV per atom on average, and a compound carries its elements' errors in proportion.", "The formation energy is relative to bcc Na, hcp Os and Cl₂ molecules.", "Its gap is called direct or indirect in the zone of the magnetic cell, which is twice as large as the crystal's primitive cell and folds its bands.", "Without a U, the gap in r²SCAN+rVV10 of a compound with moments on an open d shell can be several times too narrow.", "The magnetic orders were compared without spin–orbit coupling, which is strong on Os, and can change which is lowest.", "r²SCAN+rVV10 can choose the wrong magnetic order, or give one to a crystal that really has none."], "caution": "Some of these results are doubtful; see the notes after them.", "values": {"formation_energy_eV_per_atom": -1.327, "energy_above_hull_meV_per_atom": 18, "cohesive_energy_eV_per_atom": 3.41, "band_gap_eV": 0.45, "gap_is_direct": false, "least_direct_gap_eV": 0.5, "density_g_per_cm3": 3.53, "volume_Å3_per_atom": 23.48, "magnetic_order": "antiferromagnetic", "kind_of_order_is_decided_in_this_method": true, "net_moment_μB_per_formula_unit": 0.0, "formation_energy_with_spin_orbit_eV_per_atom": -1.337, "band_gap_with_spin_orbit_eV": 0.46, "dimensions_of_bonding": 2, "is_polar": false, "nearest_neighbours_Å": {"Os–Cl": 2.34, "Na–Cl": 2.76}, "neighbours": {"Na": "6 Cl (3 at 2.76 and 3 at 2.84 Å)", "Os": "6 Cl at 2.34 Å [OsCl₆ octahedron]", "Cl": "1 Os at 2.34 Å and 2 Na at 2.76 and 2.84 Å"}, "shortest_distances_of_other_pairs_Å": {"Na–Os": 3.87, "Na–Na": 3.95}, "lowest_mixture_of_other_formulas": [{"formula": "OsCl4", "space_group": "Cmmm", "share_of_atoms": 0.556, "formation_energy_eV_per_atom": -0.676, "structure_is_from": "the Materials Project"}, {"formula": "NaCl", "space_group": "Fm-3m", "share_of_atoms": 0.444, "formation_energy_eV_per_atom": -2.147, "structure_is_from": "the Materials Project"}], "energy_above_that_mixture_meV_per_atom": 3}, "measured": ["Measured on Na2OsCl6 (phase not stated): formation enthalpy -1237.6 kJ/mol, or -1.4252 eV/atom.", "Measured on Na2OsCl6 (phase not stated): formation enthalpy -1237.6 kJ/mol."], "structure": {"cell": {"a": 6.661, "c": 16.498}, "sites": [["Na", "6c", 0, 0, 0.3059], ["Os", "3a", 0, 0, 0], ["Cl", "18f", 0.0447, 0.3075, 0.0819]], "relaxed_in": "r²SCAN+rVV10", "before_relaxation": {"source": "a calculated one, made by putting other elements into a structure from the Materials Project or the Crystallography Open Database and relaxing it with the learned potential PET-OMat", "space_group": "R-3", "cell": {"a": 6.893, "c": 17.724}, "sites": [["Na", "6c", 0, 0, 0.3212], ["Os", "3a", 0, 0, 0], ["Cl", "18f", 0.0211, 0.2897, 0.0764]]}}, "notes_on_the_results": {"notes": ["DFT reaches this structure both by itself and after a learned potential has taken the relaxation's first steps. No distortion of lower symmetry was looked for, except any that an order of spins or orbitals brings, so the crystal may be unstable against one.", "Through its 6 Cl, Na shares edges with 3 Na and 3 Os. Through its 6 Cl, Os shares edges with 6 Na.", "The strongest bonds, judged by their lengths, form layers, and the shortest contact between those is Cl–Cl at 3.56 Å.", "The crystal lies 18 meV per atom above another structure of this formula, one from Alexandria in space group P2_1/c. That structure has a formation energy of −1.344 eV per atom and 22.7 Å³ per atom, and is listed with 18 atoms in its primitive cell. On its own mesh of k-points, that structure's gap is 0.4 eV in r²SCAN+rVV10 (a full calculation may find another magnetic order, and a gap that differs by about 1 eV).", "In its magnetic order, a distortion strains the crystal by up to 0.9% and shifts atoms by up to 0.02 Å, which is averaged out in the structure that is given.", "By the formula's charges, its Os has four 5d electrons, and in an octahedron spin–orbit coupling usually leaves such an ion with no moment (J = 0). So the real crystal may well have no moments on Os, and no order of them. In our tests K₂OsBr₆ and Ba₂YIrO₆ kept their moments even with the coupling, though both are really non-magnetic (Warzanowski et al., doi:10.1103/PhysRevB.108.125120, 2023; and Hammerath et al., arXiv:1707.06027, 2017)."]}, "run_times": {"relaxation_and_ground_state": ["Our DFT code, r²SCAN+rVV10 single point, 7 runs (9 atoms, spin-polarised): from 24 s (4×4×4 k-mesh, light settings) to 34 s (108 k-points, light settings) on 4 vCPUs, summing to 3.4 min.", "Our DFT code, r²SCAN+rVV10 single point, 4 runs (spin-polarised, light settings): from 7 s (9 atoms, 128 k-points) to 19 s (9 atoms, 256 k-points) on 16 vCPUs, summing to 50 s.", "Our DFT code, r²SCAN+rVV10 relaxation, 4 runs (9 atoms, spin-polarised): from 21 s (4×4×4 k-mesh, 2 steps) to 75 s (6×6×6 k-mesh, 9 steps) on 16 vCPUs, summing to 3.3 min.", "Our DFT code, r²SCAN+rVV10 single point, 2 runs (9 atoms, light settings): 8 s (98 k-points) and 17 s (128 k-points, spin-polarised) on 4 vCPUs (Intel Xeon).", "Our DFT code, r²SCAN+rVV10 single point, 8 runs (spin-polarised, light settings): from 7 s (9 atoms, 4×4×4 k-mesh) to 39 s (36 atoms, 64 k-points) on 16 vCPUs, summing to 2.2 min.", "Our DFT code, r²SCAN+rVV10 relaxation, 5 runs (spin-polarised): from 17 s (9 atoms, 108 k-points, 7 steps) to 87 s (18 atoms, 96 k-points, 5 steps) on 16 vCPUs, summing to 3.7 min.", "Our DFT code, r²SCAN+rVV10 single point with band energies, 3 runs (18 atoms, spin-polarised): from 19 s (36 k-points, bands at 14 k-points) to 37 s (96 k-points, bands at 37 k-points) on 16 vCPUs, summing to 92 s.", "Our DFT code, r²SCAN+rVV10+SOC single point with band energies (18 atoms, 36 k-points, bands at 14 k-points): 62 s on 16 vCPUs (Intel Xeon).", "Together these used 3.6 vCPU-hours."]}}